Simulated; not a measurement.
{"formula": "Cs2PdH4", "space_group": "P4_2/mnm", "property": "Bader charges", "method": {"name": "r²SCAN+rVV10, with Bader's analysis of the density", "program": "our DFT code", "known_error": "In our tests on over 100 crystals, our DFT code's and VASP's mean charges of an element differed by 0.01 e in the median, and by about 0.3 e at most, in perchlorates, where our DFT code's match a calculation with all the electrons."}, "notes": ["A Bader charge is not an oxidation state: in a salt it's usually smaller, and in an alloy it also counts how the atoms share the space.", "Our own script averages the atoms' charges, and gives any maximum of the density on a bond between two like atoms of a non-metal or metalloid to those atoms.", "The remaining notes are on the crystal's structure and ground state.", "The gap in r²SCAN+rVV10 is typically 20 to 30% too narrow, by our tests."], "values": {"mean_charges_e": {"Cs": 0.8, "Pd": -0.08, "H": -0.38}, "mean_basin_volumes_Å3": {"Cs": 39.7, "Pd": 27.0, "H": 11.3}}, "structure": {"cell": {"a": 6.137, "c": 8.741}, "sites": [["Cs", "4d", 0, 0.5, 0.25], ["Pd", "2a", 0, 0, 0], ["H", "4e", 0, 0, 0.1885], ["H", "4f", 0.19, 0.19, 0]], "relaxed_in": "r²SCAN+rVV10", "starting_structure": "a calculated one from the Materials Project"}, "ground_state": {"method": "r²SCAN+rVV10", "program": "our DFT code", "energy_above_hull_meV_per_atom": 0, "magnetic_order": "none"}, "notes_on_the_results": {"notes": ["The basins leave out 8% of the cell, where the density is under 0.001 electrons per bohr³."]}, "run_times": {"this_property": ["Our DFT code, r²SCAN+rVV10 single point with Bader charges (14 atoms, 108 k-points): 18 s on 4 vCPUs (AMD EPYC)."]}}